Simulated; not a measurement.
{"formula": "Zr4In", "space_group": "Imma", "property": "electric field gradients and quadrupole couplings", "method": {"name": "r²SCAN", "program": "dft", "known_error": "In our tests on 74 crystals, 83 quadrupole couplings of various elements lay typically 10% from the measured ones, and within 25% four times in five, though small ones can be far off."}, "notes": ["The gradients are for atoms at rest. Vzz is the tensor's principal value of largest size. A coupling is the size of eQVzz/h, for the isotope's tabulated quadrupole moment Q (Stone, IAEA, INDC(NDS)-0833, 2021). A site's number counts its element's sites in the structure's order.", "Spin–orbit coupling is left out, which can move the gradients at and beside In. In our tests it moved some heavy elements' by next to nothing, and Bi's in Bi₂Se₃ by over half."], "caution": "Some of these results are doubtful; see the notes after them.", "values": {"sites": {"Zr1": {"Vzz_1e21_V_per_m2": 5.95, "asymmetry": 0.09, "isotope": "91Zr", "quadrupole_coupling_size_MHz": 25.3, "highest_NQR_line_MHz": 7.58}, "Zr2": {"Vzz_1e21_V_per_m2": -2.81, "asymmetry": 0.32, "isotope": "91Zr", "quadrupole_coupling_size_MHz": 12.0, "highest_NQR_line_MHz": 3.52}, "Zr3": {"Vzz_1e21_V_per_m2": -5.12, "asymmetry": 0.62, "isotope": "91Zr", "quadrupole_coupling_size_MHz": 21.8, "highest_NQR_line_MHz": 6.13}, "In": {"Vzz_1e21_V_per_m2": -1.21, "asymmetry": 0.22, "Vzz_axis": "along b (towards a neighbouring Zr)", "isotope": "115In", "quadrupole_coupling_size_MHz": 22.7, "highest_NQR_line_MHz": 3.76}}}, "structure": {"cell": {"a": 4.892, "b": 6.202, "c": 14.805}, "sites": [["Zr", "4a", 0, 0, 0], ["Zr", "4e", 0, 0.25, 0.3982], ["Zr", "8h", 0, 0.003, 0.1994], ["In", "4e", 0, 0.25, 0.6088]], "relaxed_in": "r²SCAN", "starting_structure": "a calculated one from the Alexandria database"}, "ground_state": {"method": "r²SCAN", "program": "dft", "energy_above_hull_meV_per_atom": 112, "magnetic_order": "none"}, "notes_on_the_results": {"notes": ["By Löwdin's projections, In's p orbital along the axis of Vzz holds 0.87 electrons, and the two across it 0.89 each on average. These counts move charge from anions to cations, so they compare only between sites with like neighbours, and to about 0.03 electron. In our tests an imbalance of under 0.2 electron followed the gradient poorly.", "At Zr1, Zr2 and Zr3, a coarser mesh of k-points may change the gradient by up to a quarter, or by 0.04 × 10²¹ V/m² where it is small."]}, "run_times": {"this_property": ["r²SCAN single point with electric field gradients, 2 runs (10 atoms): 16 s (1,920 k-points) and 22 s (972 k-points) on 16 vCPUs.", "r²SCAN single point (10 atoms, 384 k-points): 57 s on 4 vCPUs (Intel Xeon).", "Together these used 14 vCPU-minutes."]}}